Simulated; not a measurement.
{"formula": "Sc5GaSn3", "space_group": "P6_3/mcm", "property": "Mössbauer parameters", "of": {"nucleus": "119Sn"}, "method": {"name": "r²SCAN", "program": "dft", "known_error": "In our tests its isomer shifts missed 27 measured ones by 0.12 mm/s on average, and its splittings were typically a quarter off, and too large for tin(II)."}, "notes": ["The parameters are for atoms at rest. Velocities are for the γ ray of 23.87 keV. The splitting has the sign of eQVzz, for the excited level's tabulated quadrupole moment Q of −132 mb (Stone, IAEA, INDC(NDS)-0833, 2021).", "The hyperfine field rests on the calculated magnetic order, leaves out its orbital and dipolar parts, and isn't given as a value. At Sb in Pd₂MnSb it was 15% too large (Phys. Rev. C 13, OSTI 7362589).", "The isomer shift is against CaSnO₃ or SnO₂, from the density at the nucleus by a straight line that is fitted to the measured shifts of 27 sites. How well it ranks similar crystals hasn't been tested.", "Spin–orbit coupling is left out, which can move the gradients at and beside Sn. In our tests it moved some heavy elements' by next to nothing, and Bi's in Bi₂Se₃ by over half.", "The gradients are those of the magnetic state, whose order, uneven filling of the orbitals or slight distortion can give a site a gradient or an asymmetry that the structure's symmetry forbids."], "caution": "The crystal's structure or ground state is in some doubt; see the notes after the results.", "values": {"sites": {"Sn": {"isomer_shift_mm_per_s": 1.81, "quadrupole_splitting_mm_per_s": -0.91, "Vzz_1e21_V_per_m2": 10.0, "asymmetry": 0.76, "Vzz_axis": "along c", "contact_hyperfine_field_T": null}}}, "structure": {"cell": {"a": 8.661, "c": 6.098}, "sites": [["Sc", "4d", "1/3", "2/3", 0], ["Sc", "6g", 0.2617, 0, 0.25], ["Ga", "2b", 0, 0, 0], ["Sn", "6g", 0.6126, 0, 0.25]], "relaxed_in": "r²SCAN", "starting_structure": "a calculated one from the Open Quantum Materials Database"}, "ground_state": {"method": "r²SCAN", "program": "dft", "energy_above_hull_meV_per_atom": 0, "magnetic_order": "antiferromagnetic", "kind_of_order_is_decided_in_this_method": false}, "notes_on_the_results": {"notes": ["At Sn the calculation gives a contact hyperfine field of zero.", "By Löwdin's projections, Sn's valence shell holds 1.43 s and 3.34 p electrons, of which the p orbital along the axis of Vzz holds 1.04 electrons, and the two across it 1.15 each on average. These counts move charge from anions to cations, so they compare only between sites with like neighbours, and to about 0.03 electron. In our tests an imbalance of under 0.2 electron followed the gradient poorly. In a few test crystals an s electron was worth about +3.6 mm/s of shift, and a p electron −0.4.", "The remaining notes are on the crystal's structure and ground state.", "The magnetic order is undecided, since the lowest states are too close to rank with confidence. DFT often gives a metal weak moments that the real one lacks, so this one's may not be real."]}, "run_times": {"this_property": ["r²SCAN single point with electric field gradients, 2 runs (18 atoms, spin-polarised): 93 s (288 k-points) and 4.6 min (704 k-points) on 16 vCPUs.", "r²SCAN single point (18 atoms, 288 k-points, spin-polarised): 2.1 min on 16 vCPUs (AMD EPYC).", "Together these used 2.2 vCPU-hours."]}}